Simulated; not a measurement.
{"formula": "NiIrCuSn", "space_group": "F-43m", "property": "relaxed structure and formation energy", "method": {"name": "r²SCAN", "program": "dft", "known_error": "On alloys and other crystals with few anions or none in our tests, it missed measured formation enthalpies by 0.05 eV per atom and volumes by 1.5% on average. Its competing phases and elements may have used any of our builds. Put on one zero, their energies agreed within 0.13 meV per atom in nine of ten, but about one magnetic run in fifty ended in another state."}, "notes": ["A learned potential took the relaxation's first steps, and DFT finished it. No distortion of lower symmetry was looked for, except any that an order of spins or orbitals brings, so the crystal may be unstable against one.", "The values with spin–orbit coupling rest on a further run, with no atom moved. All the others leave it out.", "The hull is built from a list of measured and predicted phases of these elements, in the same method. Most of those were relaxed by a learned potential and then loosely by DFT, which in a few left the potential's cell as it was.", "In our tests the cohesive energies of 22 transition metals missed by 0.4 eV per atom on average, and a compound carries its elements' errors in proportion.", "The states at the Fermi level are averaged over about 0.1 eV.", "Our list of phases has no other structure of this formula, so none was compared.", "r²SCAN puts grey tin, the reference for Sn, about 0.1 eV per atom too far below white tin, the metal (against the real difference in Mehl et al., arXiv:2010.07168). So a metal's formation energy can be about 0.1 eV too high for each Sn atom, as our fit to measured intermetallics also finds, with a wide scatter. That changes its energy above the hull only where elemental Sn is a competing phase."], "structure": {"cell": {"a": 6.089}, "sites": [["Ni", "4a", 0, 0, 0], ["Ir", "4b", 0.5, 0.5, 0.5], ["Cu", "4c", 0.25, 0.25, 0.25], ["Sn", "4d", 0.75, 0.75, 0.75]], "relaxed_in": "r²SCAN", "before_relaxation": {"source": "a calculated one from the Alexandria database", "space_group": "F-43m", "cell": {"a": 6.157}, "sites": [["Ni", "4a", 0, 0, 0], ["Ir", "4b", 0.5, 0.5, 0.5], ["Cu", "4c", 0.25, 0.25, 0.25], ["Sn", "4d", 0.75, 0.75, 0.75]]}}, "values": {"formation_energy_eV_per_atom": -0.053, "energy_above_hull_meV_per_atom": 84, "cohesive_energy_eV_per_atom": 4.79, "band_gap_eV": 0.0, "states_at_fermi_level_per_eV_per_atom": 0.56, "unenhanced_sommerfeld_coefficient_mJ_per_K2_per_mol_of_atoms": 1.32, "density_g_per_cm3": 12.75, "volume_Å3_per_atom": 14.11, "magnetic_order": "none", "formation_energy_with_spin_orbit_eV_per_atom": -0.043, "band_gap_with_spin_orbit_eV": 0.0, "states_at_fermi_level_with_spin_orbit_per_eV_per_atom": 0.56, "dimensions_of_bonding": 3, "is_polar": false, "nearest_neighbours_Å": {"Ir–Cu": 2.64, "Ni–Cu": 2.64, "Ni–Sn": 2.64}, "neighbours": {"Ni": "4 Sn at 2.64 Å, 4 Cu at 2.64 Å and 6 Ir at 3.04 Å", "Ir": "4 Cu at 2.64 Å, 4 Sn at 2.64 Å and 6 Ni at 3.04 Å", "Cu": "4 Ni at 2.64 Å, 4 Ir at 2.64 Å and 6 Sn at 3.04 Å", "Sn": "4 Ni at 2.64 Å, 4 Ir at 2.64 Å and 6 Cu at 3.04 Å"}, "lowest_mixture_of_other_formulas": [{"formula": "NiIrSn2", "space_group": "Pnnm", "share_of_atoms": 0.5, "formation_energy_eV_per_atom": -0.262, "structure_is_by_analogy": true}, {"formula": "NiIr", "space_group": "I4_1/amd", "share_of_atoms": 0.25, "formation_energy_eV_per_atom": -0.021, "structure_is_from": "Alexandria"}, {"formula": "Cu", "share_of_atoms": 0.25}], "energy_above_that_mixture_meV_per_atom": 84}, "notes_on_the_results": {"notes": ["The formation energy is relative to ferromagnetic fcc Ni, fcc Ir, fcc Cu and grey Sn.", "Weak moments appear on a coarse mesh of k-points, but not on the finest."]}, "run_times": {"relaxation_and_ground_state": ["The learned potential PET-OMat, first guess at the structure, which DFT may not use (4 atoms): 8 s on 4 vCPUs (AMD EPYC).", "r²SCAN single point, 6 runs: from 7 s (4 atoms, 8×8×8 k-mesh, light settings) to 35 s (8 atoms, 256 k-points, spin-polarised, light settings) on 4 vCPUs (Intel Xeon), summing to 1.7 min.", "r²SCAN single point, 2 runs (8 atoms, 2,048 k-points, spin-polarised): 19 to 50 s each on 16 vCPUs.", "r²SCAN relaxation, 2 runs (4 atoms, 9×9×9 k-mesh, spin-polarised): 16 s (5 steps) and 22 s (4 steps) on 4 vCPUs (Intel Xeon).", "r²SCAN relaxation, 2 runs (4 atoms, 16×16×16 k-mesh, spin-polarised): 9 s (4 steps) and 9 s (5 steps) on 16 vCPUs (AMD EPYC).", "r²SCAN single point with band energies (4 atoms, 9×9×9 k-mesh, bands at 132 k-points): 12 s on 4 vCPUs (Intel Xeon).", "r²SCAN single point with density of states (4 atoms, 14×14×14 k-mesh): 18 s on 4 vCPUs (Intel Xeon).", "r²SCAN+SOC single point with density of states (4 atoms, 14×14×14 k-mesh): 9 s on 16 vCPUs (AMD EPYC).", "Together these used 37 vCPU-minutes."]}}